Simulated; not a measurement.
{"formula": "Y2Co2Cu", "space_group": "C2/c", "property": "magnetocrystalline anisotropy and orbital moments", "method": {"name": "r²SCAN with spin–orbit coupling, in the projected form, by second variation, summed by tetrahedra, without the spins' canting", "program": "dft", "known_error": "On 20 ferromagnetic metals in our tests, given their measured structures and orders, it had the measured easy direction for 16 and the anisotropy constant within a factor of two for 10, but another order can reverse its sign. r²SCAN has no unique form for spins that can tilt. On 60 random magnets with small cells, in the DFT code but with smearing, older PAW data and coarser k-meshes, the spin–orbit part in its multicollinear form, which we trust less, differed from the projected form's by a median of 21%, and had the other sign for 6."}, "notes": ["The anisotropy is for 0 K, and includes the dipolar energy. We haven't tested the orbital moments against measurements.", "The remaining notes are on the crystal's structure and ground state.", "r²SCAN puts the magnetic metals Cr, Fe and Co too low in energy beside many of their compounds, so one that has been made can seem unstable, most of all where that element is among its competing phases.", "r²SCAN can give a metal moments that are too large, or that the real one lacks, and can choose the wrong order."], "values": {"anisotropy_constant_MJ_per_m3": 0.43, "anisotropy_energy_meV_per_magnetic_atom": 0.12, "easy_axis": "[0.32 0 1]", "hard_axis": "[1 0 −0.11]", "direction_is_clear_of_the_k_point_error": true, "orbital_moments_μB": {"spins along [0.32 0 1]": {"Y": -0.005, "Co": 0.073}, "spins along b": {"Y": 0.0, "Co": 0.064}}}, "structure": {"cell": {"a": 8.512, "b": 5.419, "c": 8.036, "beta": 103.66}, "sites": [["Y", "8f", 0.1528, 0.1253, 0.1531], ["Co", "8f", 0.1316, 0.37, 0.503], ["Cu", "4e", 0, 0.6303, 0.25]], "relaxed_in": "r²SCAN", "starting_structure": "a calculated one from the Alexandria database"}, "ground_state": {"method": "r²SCAN", "program": "dft", "energy_above_hull_meV_per_atom": 113, "magnetic_order": "antiferromagnetic"}, "notes_on_the_results": {"notes": ["In the calculated order, spins are parallel out to 2.64 Å, and opposed in all of the Co–Co pairs at 4.15 Å and in all at 4.26 Å. The real crystal's pattern can be another.", "Spin–orbit coupling is added to the collinear state by second variation. In r²SCAN the spin moments within atomic spheres are Y ±0.05, Co ±1.41 μB.", "The easiest direction is [0.32 0 1]. Spins along b cost 0.122 meV per magnetic atom more, and along [1 0 −0.11], the hardest, 0.145. The barrier between the first two is K = 0.43 MJ/m³, to within about 0.01 from the k-points and how they are summed.", "In meV per magnetic atom, the energy along b less that along [0.32 0 1] is made of +0.135 from spin–orbit coupling in second variation with smearing, +0.000 from removing the smearing and −0.013 from the dipolar fields between the atoms (without a sample's shape). Half the change in each element's spin–orbit energy is Y +0.011, Co +0.105, Cu +0.017. That splits what two elements cause together equally between them, and would add up to the first part if second order were exact.", "Orbital moments are means over a site's atoms, projected on orthogonalised (Löwdin) atomic orbitals, in second variation, and positive where parallel to the atom's spin.", "The dipolar part is summed over the spin density of the run without spin–orbit coupling. It leaves out each atom's field on itself, taking an atom to be all the points that lie nearest to it.", "In its projected form, r²SCAN sees the spin density only along the direction that is being tested, so a tilt of the spins away from that direction has no exchange field. Symmetry lets the spins cant when they lie along some of these directions. The projected form leaves out the energy of that canting, which can exceed the whole anisotropy, and reverse its sign.", "The finest k-mesh has 1,920 points. The directions' energies are summed on it by tetrahedra, which have no smearing but converge more slowly with the k-mesh. The density, the spin and orbital moments and the elements' shares have a Gaussian smearing of 0.1 eV. The PAW data and the cutoff, of 561 eV, are the defaults of the DFT code.", "The remaining notes are on the crystal's structure and ground state.", "Another structure of this formula, one from Alexandria in space group Immm, lies 49 meV per atom below the crystal."]}, "run_times": {"this_property": ["r²SCAN single point (10 atoms, 240 k-points, spin-polarised): 56 s on 8 vCPUs (Intel Xeon).", "NumPy and SciPy, dipolar sum over the spin density: 7 s on 8 vCPUs (Intel Xeon).", "r²SCAN single point with force-theorem magnetic anisotropy, continued from the converged state (10 atoms, 240 k-points, 1,920-point k-mesh for the non-self-consistent bands, spin-polarised): 7.7 min on 8 vCPUs (Intel Xeon).", "Together these used 70 vCPU-minutes."]}}